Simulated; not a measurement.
{"formula": "PdSO4", "space_group": "C2/c", "property": "point defect", "of": {"defect": "C on O's site", "site": ["O", "8f", 0.1682, 0.0577, 0.7856]}, "method": {"name": "HSE06 supercell at one k-point, with the atoms held where r²SCAN left them after a search in PBEsol, and corrected for its size", "program": "VASP 6.6.1, with our DFT code for the band gap and the permittivities, and pydefect 0.10.1 for the correction", "known_error": "Only two deep acceptors' levels were checked, which were 0.06 and 0.13 eV deeper than measured."}, "notes": ["Only the nearest neighbours are listed, so longer bonds may be left out.", "In such a compound of Pd, HSE06's gap may be too wide as well as too narrow, and the levels' depths err with it.", "The remaining notes are on the crystal's structure and ground state.", "In our tests on compounds of Rh, Ir, Pd, Pt or Au with oxygen or a halogen, the gap in r²SCAN was typically 30 to 50% narrower than HSE06's, which may itself be too wide."], "caution": "Some of these results are doubtful; see the notes after them.", "values": {"host_band_gap_eV": 3.15, "stable_charges": null, "transition_levels": [{"charges": "+2/+1", "above_valence_band_eV": 0.14, "below_conduction_band_eV": 3.01}, {"charges": "+1/0", "above_valence_band_eV": 0.7, "below_conduction_band_eV": 2.46}, {"charges": "0/-1", "above_valence_band_eV": null, "below_conduction_band_eV": null}]}, "structure": {"cell": {"a": 7.471, "b": 6.02, "c": 7.691, "beta": 99.67}, "sites": [["Pd", "4c", 0.25, 0.25, 0], ["S", "4e", 0, 0.0779, 0.25], ["O", "8f", 0.0135, 0.2173, 0.0932], ["O", "8f", 0.1682, 0.0577, 0.7856]], "relaxed_in": "r²SCAN", "starting_structure": "a calculated one from the Materials Project"}, "ground_state": {"method": "r²SCAN", "program": "our DFT code", "energy_above_hull_meV_per_atom": 9, "magnetic_order": "none"}, "notes_on_the_results": {"notes": ["Charges from +2 to −2 were calculated, in a supercell of 48 atoms whose images lie 9.6 Å apart. There, at one mean-value k-point, away from Γ, VASP relaxed 17 defect structures with PBEsol, and then, with r²SCAN, the best at each charge that the defect held. A relaxation stops, often at its first step in the second functional, once it is predicted to gain under 4 meV more in the first or 8 meV in the second, and that gain is counted. One that runs out of steps may have up to 50 meV left. The size correction (after Kumagai and Oba) uses a static permittivity of 5.1 to 6.4 by axis. Of two sites it is on the one that is lowest at a charge of −2, by 0.01 eV in PBEsol. Its other charges were started only there, and on another site its levels may differ.", "VASP then ran HSE06 on four of the defect's structures and on the perfect cell, with the atoms held. Those are the states that were stable in r²SCAN or might become so, and the hybrid hasn't tested any other charge. The valence-band top is the perfect cell's highest level, moved by r²SCAN's step from its k-point to the true top, and the gap of 3.2 eV is HSE06's by our DFT code.", "The study in r²SCAN has these doubts. At a charge of −1, but for the move of the conduction-band bottom to HSE06's, electrons are bound hardly more deeply than in the perfect crystal, if at all, and may lie on the host. So that charge isn't counted. Whether a charge more negative than 0 is stable isn't known, since that turns on an energy that this method can't give. The hybrid ran only on its structures, so a level beside a charge of −1 isn't settled here either.", "As the Fermi level rises through the gap, the defect's charge seems to go from +2 to +1, then 0, then −1. (+2/+1) lies 0.14 eV above the valence-band top and 3.01 eV below the conduction-band bottom. (+1/0) lies 0.70 eV above the valence-band top and 2.46 eV below the conduction-band bottom. (0/−1) isn't settled, and came out 2.35 eV above the valence-band top and 0.81 eV below the conduction-band bottom.", "Counting from the valence-band top, the study from r²SCAN's energies, in the same gap, has (+2/+1) at 0.37 eV; (+1/0) at 0.93 eV; (0/−1) at 2.38 eV. Not all of that study's levels are settled.", "At a charge of −1, with one unpaired electron and 86% of the atoms' spin on one Pd, it has 1 O at 1.19 Å and 1 Pd at 1.87 Å, where O had 1 S at 1.48 Å and 1 Pd at 2.02 Å (of which 1 S is now 1.93 Å away), and lies 0.6 Å off the site, and one O atom has moved 2.2 Å towards the defect's site. At a charge of 0, it has 1 O at 1.20 Å and 1 Pd at 1.87 Å, where O had 1 S at 1.48 Å and 1 Pd at 2.02 Å (of which 1 S is now 1.96 Å away), and lies 0.4 Å off the site, and one O atom has moved 1.7 Å towards the defect's site. At a charge of +1, with one unpaired electron and 75% of the atoms' spin on two Pd, one S and two O, it has 1 O at 1.18 Å and 1 Pd at 1.86 Å, where O had 1 S at 1.48 Å and 1 Pd at 2.02 Å (of which 1 S is now 2.17 Å away), and lies 0.4 Å off the site, and one O atom has moved 1.8 Å towards the defect's site. At a charge of +2, it has 1 O at 1.15 Å and 1 Pd at 1.82 Å, where O had 1 S at 1.48 Å and 1 Pd at 2.02 Å (of which 1 S is now 2.82 Å away), and lies 0.3 Å off the site, and one O atom has moved 1.8 Å towards the defect's site.", "At a charge of +2, HSE06 leaves a force of 1.5 eV/Å, net of any in the perfect cell, on an atom, so that state might gain up to some tenths of an eV by relaxing.", "That near the valence-band top, and at so high a charge, (+2/+1) may not lie in the gap at all, given the error of the correction for the cell's size.", "The remaining notes are on the crystal's structure and ground state.", "The crystal lies 9 meV per atom above another structure of this formula, one from OQMD in space group P4_2/m."]}, "run_times": {"this_property": ["Our DFT code, r²SCAN single point (12 atoms, 63 k-points): 6 s on 4 vCPUs (Intel Xeon Platinum 8488C).", "Our DFT code, HSE06 single point (12 atoms, 108 k-points): 41 s on 16 vCPUs (Intel Xeon).", "Our DFT code, r²SCAN single point with band energies (12 atoms, 108 k-points, bands at 4 k-points): 6 s on 4 vCPUs (AMD EPYC 9R45).", "Our DFT code, r²SCAN DFPT Γ-point phonons, permittivity and Born charges with their ground state (12 atoms, 147 k-points, further k-points of its own for the field's response): 6.8 min on 4 vCPUs (AMD EPYC 7R43).", "pydefect, finite-size charge corrections, 19 runs: 2 to 4 s each on 4 vCPUs (AMD EPYC), summing to 48 s.", "Its runs, timed or not, include those on the perfect crystal, and the semilocal search for the defect's structures."]}}